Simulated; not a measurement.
{"formula": "LiSr3PtO6", "space_group": "R-3c", "property": "relaxed structure and formation energy", "method": {"name": "r²SCAN", "program": "our DFT code", "known_error": "On oxides and halides in our tests, it missed measured formation enthalpies by 0.07 eV per atom and volumes by 1% on average. Its competing phases and elements may have used any of our builds. Put on one zero, their energies agreed within 0.13 meV per atom in nine of ten, but about one magnetic run in fifty ended in another state."}, "notes": ["A learned potential took the relaxation's first steps, and DFT finished it. No distortion of lower symmetry was looked for, except any that an order of spins or orbitals brings, so the crystal may be unstable against one.", "The values with spin–orbit coupling rest on a further run, with no atom moved and the spins started along c. All the others leave it out. In our tests on six compounds, our DFT code and VASP differed by 0.01 eV per atom on average in the coupling's effect on the formation energy.", "The hull is built from a list of measured and predicted phases of these elements, in the same method. Most of those were relaxed by a learned potential and then loosely by DFT, which in a few left the potential's cell as it was.", "In our tests the cohesive energies of 22 transition metals missed by 0.4 eV per atom on average, and a compound carries its elements' errors in proportion.", "The states at the Fermi level are averaged over about 0.1 eV.", "The formation energy is relative to bcc Li, fcc Sr (ferromagnetic in r²SCAN, unlike the real metal; the moments lower that metal by about 8 meV per Sr atom), fcc Pt and O₂ molecules.", "Our list of phases has no other structure of this formula, so none was compared.", "Without a U, r²SCAN can turn an insulating oxide or halide with moments into a metal.", "The magnetic orders were compared without spin–orbit coupling, which is strong on Pt, and can change which is lowest.", "r²SCAN can give a metal moments that are too large, or that the real one lacks, and can choose the wrong order."], "caution": "Some of these results are doubtful; see the notes after them.", "structure": {"cell": {"a": 9.626, "c": 11.153}, "sites": [["Li", "6a", 0, 0, 0.25], ["Sr", "18e", 0.36, 0, 0.25], ["Pt", "6b", 0, 0, 0], ["O", "36f", 0.0215, 0.1756, 0.3932]], "relaxed_in": "r²SCAN", "before_relaxation": {"source": "a guess, made by putting other elements into another crystal's structure, and relaxing or resizing it with learned potentials", "space_group": "R-3c", "cell": {"a": 9.629, "c": 11.172}, "sites": [["Li", "6a", 0, 0, 0.25], ["Sr", "18e", 0.361, 0, 0.25], ["Pt", "6b", 0, 0, 0], ["O", "36f", 0.021, 0.1748, 0.3931]]}}, "values": {"formation_energy_eV_per_atom": -2.252, "energy_above_hull_meV_per_atom": 0, "cohesive_energy_eV_per_atom": 4.95, "band_gap_eV": 0.0, "states_at_fermi_level_per_eV_per_atom": 0.5, "unenhanced_sommerfeld_coefficient_mJ_per_K2_per_mol_of_atoms": 1.18, "density_g_per_cm3": 6.24, "volume_Å3_per_atom": 13.56, "magnetic_order": "ferromagnetic", "kind_of_order_is_decided_in_this_method": true, "net_moment_μB_per_formula_unit": 1.0, "formation_energy_with_spin_orbit_eV_per_atom": -2.269, "band_gap_with_spin_orbit_eV": 0.0, "states_at_fermi_level_with_spin_orbit_per_eV_per_atom": 0.42, "dimensions_of_bonding": 3, "is_polar": false, "nearest_neighbours_Å": {"Pt–O": 1.99, "Li–O": 2.26, "Sr–O": 2.47}, "neighbours": {"Li": "6 O at 2.26 Å [distorted LiO₆ trigonal prism]", "Sr": "8 O at 2.47 to 2.75 Å", "Pt": "6 O at 1.99 Å [PtO₆ octahedron]", "O": "1 Pt at 1.99 Å, 1 Li at 2.26 Å and 4 Sr at 2.47 to 2.75 Å"}, "shortest_distances_of_other_pairs_Å": {"Li–Pt": 2.79, "Sr–Pt": 3.23, "Li–Sr": 3.46, "Sr–Sr": 3.6}, "lowest_mixture_of_other_formulas": [{"formula": "LiSr11Pt3O18", "space_group": "P321", "share_of_atoms": 0.714, "formation_energy_eV_per_atom": -2.403, "structure_is_by_analogy": true}, {"formula": "Li2PtO3", "space_group": "C2", "share_of_atoms": 0.139, "formation_energy_eV_per_atom": -1.495, "structure_is_from": "the Materials Project"}, {"formula": "SrO2", "space_group": "C2/c", "share_of_atoms": 0.104, "formation_energy_eV_per_atom": -2.097, "structure_is_from": "OQMD"}, {"formula": "Li8PtO6", "space_group": "R-3", "share_of_atoms": 0.043, "formation_energy_eV_per_atom": -1.796, "structure_is_from": "the Materials Project"}], "energy_above_that_mixture_meV_per_atom": -32}, "notes_on_the_results": {"notes": ["Through its 6 O, Li shares faces with 2 Pt, edges with 9 Sr, and corners with 6 Sr. Through its 8 O, Sr shares faces with 4 Sr and 2 Pt, edges with 3 Li and 4 Sr, and corners with 2 Li, 4 Sr and 2 Pt. Through its 6 O, Pt shares faces with 2 Li and 6 Sr, and corners with 6 Sr.", "The SrO₂ in the mixture lies 9 meV per atom below a measured form, which is in space group I4/mmm (COD 1010114).", "The relaxed crystal is itself among the listed phases, one built by analogy with a form of NaSr₃PtO₆.", "The Pt ions lie on a symmetry axis and, by a rough count from the net moment, may have their d level partly filled. Uniform strains that split it led to no clearly lower state, but no run started from a Jahn–Teller distortion that alternates from ion to ion. So r²SCAN could have missed a gap that needs such a distortion, or an order of the orbitals or charges.", "Its Fermi level lies about 0.3 eV below a gap of about 2.9 eV, with 2 holes between them for every 22 atoms.", "Spin–orbit coupling takes its largest spin moment from 0.32 to 0.19 μB."]}, "run_times": {"relaxation_and_ground_state": ["The learned potential PET-MAD, first guess at the structure, which DFT may not use (22 atoms): 13 s on 4 vCPUs (AMD EPYC).", "Our DFT code, r²SCAN single point, 4 runs (22 atoms): from 11 s (32 k-points, spin-polarised) to 21 s (80 k-points, spin-polarised, light settings) on 4 vCPUs (Intel Xeon), summing to 61 s.", "Our DFT code, r²SCAN single point, 13 runs (spin-polarised): from 9 s (22 atoms, 128 k-points, light settings) to 5.0 min (88 atoms, 128 k-points) on 16 vCPUs, summing to 10 min.", "Our DFT code, r²SCAN relaxation, 5 runs (spin-polarised): from 21 s (22 atoms, 128 k-points, 6 steps) to 3.1 min (44 atoms, 256 k-points, 7 steps) on 16 vCPUs, summing to 10 min.", "Our DFT code, r²SCAN single point (22 atoms, 80 k-points, spin-polarised, light settings): 25 s on 16 vCPUs (AMD EPYC).", "Our DFT code, r²SCAN single point with band energies, 2 runs (22 atoms, 8×8×8 k-mesh, spin-polarised): 22 s (bands at 3 k-points) and 73 s (bands at 100 k-points) on 16 vCPUs.", "Our DFT code, r²SCAN single point with density of states (22 atoms, 80 k-points, 640-point k-mesh for the density of states, spin-polarised): 20 s on 16 vCPUs (AMD EPYC).", "Our DFT code, r²SCAN+SOC single point with density of states (22 atoms, 80 k-points, 640-point k-mesh for the density of states): 81 s on 16 vCPUs (AMD EPYC).", "Together these used 6.5 vCPU-hours."]}}